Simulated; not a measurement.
{"formula": "Be2PN3", "space_group": "Cmc2_1", "property": "Seebeck coefficient against doping and temperature", "of": {"carriers": "holes"}, "method": {"name": "Boltzmann equation at a constant relaxation time, on r²SCAN's bands with spin–orbit coupling", "program": "The DFT code and BoltzTraP2 26.3.1"}, "notes": ["BoltzTraP2 interpolated the bands from 236 k-points that symmetry leaves distinct, and misses further points near the edges by about 1 meV.", "Each mass is that of one parabolic band with as many holes and the same conductivity or Seebeck coefficient.", "The values without an axis are for grains of all orientations side by side.", "While one sign of carrier conducts, the coefficient depends on how the relaxation time changes with energy, and not on its length. The second set of values has scattering in proportion to the density of states, which in doped crystals missed measurements by more, nearly always falling short, and sometimes had the wrong sign.", "Doping only moves the Fermi level in the static crystal's bands, which is crude at 10²¹ per cm³. Phonon drag and polarons are left out, and whether the crystal can be so doped or so heated isn't calculated.", "The remaining notes are on the crystal's structure and ground state.", "The gap in r²SCAN is typically 20 to 30% too narrow, by our tests."], "caution": "Some of these results are doubtful; see the notes after them.", "values": {"net_doping_per_cm3": [1e+18, 1e+19, 1e+20, 1e+21], "seebeck_coefficient_microvolt_per_K": {"300 K": [553, 356, 172, 65], "600 K": [666, 468, 277, 138], "900 K": [755, 557, 362, 196]}, "seebeck_coefficient_with_scattering_by_density_of_states_microvolt_per_K": {"300 K": [497, 301, 124, -6], "600 K": [587, 389, 197, 31], "900 K": [650, 452, 256, 78]}, "seebeck_coefficient_by_axis_microvolt_per_K": {"a": {"300 K": [553, 356, 171, 61], "600 K": [660, 462, 271, 127], "900 K": [741, 543, 348, 179]}, "b": {"300 K": [552, 355, 170, 56], "600 K": [656, 459, 267, 122], "900 K": [740, 542, 348, 182]}, "c": {"300 K": [556, 359, 176, 82], "600 K": [686, 488, 299, 164], "900 K": [785, 588, 393, 225]}}, "conductivity_over_relaxation_time_1e18_per_ohm_m_s": {"300 K": [0.027, 0.27, 2.6, 21], "600 K": [0.023, 0.23, 2.3, 18], "900 K": [0.018, 0.18, 1.8, 15]}, "conductivity_over_relaxation_time_by_axis_1e18_per_ohm_m_s": {"a": {"300 K": [0.028, 0.28, 2.7, 21], "600 K": [0.024, 0.24, 2.3, 18], "900 K": [0.018, 0.18, 1.7, 14]}, "b": {"300 K": [0.032, 0.32, 3.1, 23], "600 K": [0.027, 0.27, 2.6, 19], "900 K": [0.02, 0.2, 1.9, 16]}, "c": {"300 K": [0.021, 0.21, 2.1, 19], "600 K": [0.02, 0.2, 1.9, 18], "900 K": [0.017, 0.17, 1.7, 16]}}, "fermi_level_below_the_valence_band_top_eV": {"300 K": [-0.1, -0.04, 0.03, 0.19], "600 K": [-0.27, -0.15, -0.02, 0.15], "900 K": [-0.47, -0.29, -0.11, 0.1]}, "conductivity_mass_in_electron_masses": {"300 K": [1.0, 1.0, 1.1, 1.3], "600 K": [1.2, 1.2, 1.2, 1.5], "900 K": [1.6, 1.6, 1.6, 1.9]}, "seebeck_mass_in_electron_masses": {"300 K": [1.6, 1.6, 1.6, 2.2], "600 K": [1.9, 1.9, 2.0, 2.7], "900 K": [2.5, 2.5, 2.6, 3.1]}, "highest_power_factor_over_relaxation_time_1e10_W_per_m_K2_s": {"300 K": 9.1, "600 K": 35, "900 K": 58}, "doping_at_that_power_factor_per_cm3": {"300 K": 1e+21, "600 K": 1e+21, "900 K": 1e+21}, "seebeck_coefficient_at_that_power_factor_microvolt_per_K": {"300 K": 65, "600 K": 138, "900 K": 196}, "with_a_coefficient_of_at_least_100_microvolt_per_K": {"highest_power_factor_over_relaxation_time_1e10_W_per_m_K2_s": {"300 K": 8.2}, "doping_at_that_power_factor_per_cm3": {"300 K": 2e+20}, "seebeck_coefficient_at_that_power_factor_microvolt_per_K": {"300 K": 128}}, "gap_of_these_bands_eV": 5.53}, "structure": {"cell": {"a": 8.428, "b": 4.873, "c": 4.564}, "sites": [["Be", "8b", 0.1714, 0.1613, 0], ["P", "4a", 0, 0.3236, 0.484], ["N", "4a", 0, 0.3509, 0.8554], ["N", "8b", 0.16, 0.1733, 0.3794]], "relaxed_in": "r²SCAN", "starting_structure": "a calculated one, made by putting other elements into a structure from the Materials Project or the Crystallography Open Database and relaxing it with the learned potential PET-OMat"}, "ground_state": {"method": "r²SCAN", "program": "dft", "energy_above_hull_meV_per_atom": 0, "magnetic_order": "none"}, "notes_on_the_results": {"notes": ["The bands have a gap of 5.53 eV, against a gap of 5.53 eV without spin–orbit coupling.", "Within 0.3 eV of their top, the valence bands have maxima at a point near k = (0, 0.67, 0) (2 valleys), at Γ (one valley, 0.18 eV lower), at Γ (one valley, 0.24 eV lower), at a point near k = (1, 0, 0.25) (2 valleys, 0.24 eV lower) and further off at other points. Here k is in the reciprocal axes of the conventional cell. Valleys with a barrier of under 15 meV between them count as one.", "The highest power factor is sought among the dopings of 10¹⁷ to 10²¹ per cm³ that give the coefficient the carriers' own sign, and leave the Fermi level within 0.5 eV of the gap. At 300, 600 and 900 K it is still rising at one of those limits. At 300 K its coefficient is under 100 μV/K in size, so the carriers' own conduction of heat would leave a poor thermoelectric."], "on_the_method": {"known_error": "In our only tests with gaps over 1 eV in r²SCAN, on three oxides and TiCoSb, whose gaps reach 2.2 eV, it fell short of all 14 measured coefficients, typically by a third."}}, "run_times": {"this_property": ["r²SCAN+SOC single point with band energies, 3 runs (12 atoms, 90 k-points): from 8 s (bands at 27 k-points) to 17 s (bands at 161 k-points) on 16 vCPUs (AMD EPYC), summing to 36 s.", "BoltzTraP2, band interpolation and Boltzmann transport (12 atoms, 14 bands, 236 irreducible k-points): 12 s on 4 vCPUs (Intel Xeon).", "BoltzTraP2, band interpolation and search for valleys (12 atoms, 14 bands, 236 irreducible k-points): 5 s on 4 vCPUs (AMD EPYC).", "Together these used 11 vCPU-minutes."]}}